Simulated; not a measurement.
{"formula": "MnSc2TeO8", "space_group": "Cmmm", "property": "relaxed structure and formation energy", "method": {"name": "r²SCAN+U (U = 1.7 eV on Mn)", "program": "dft", "known_error": "On oxides and halides with a U in our tests, it missed measured formation enthalpies by 0.03 eV per atom and volumes by 1% on average. Its competing phases and elements may have used any of our builds. Put on one zero, their energies agreed within 0.13 meV per atom in nine of ten, but about one magnetic run in fifty ended in another state."}, "notes": ["A learned potential took the relaxation's first steps, and DFT finished it. No distortion of lower symmetry was looked for, except any that an order of spins or orbitals brings, so the crystal may be unstable against one.", "The values with spin–orbit coupling rest on a further run, with no atom moved and the spins started along c. All the others leave it out.", "The hull is built from a list of measured and predicted phases of these elements, in the same method. Most of those were relaxed by a learned potential and then loosely by DFT, which in a few left the potential's cell as it was.", "The energies of the metals with a U, and of O₂, F₂ and Cl₂, each have a shift that is fitted to measured formation enthalpies.", "A label such as O1 counts that element's sites, in the structure's order.", "Our list of phases has no other structure of this formula, so none was compared.", "Its gap is called direct or indirect in the zone of the magnetic cell, which is twice as large as the crystal's primitive cell and folds its bands.", "In our tests on oxides, the gap in r²SCAN with a U missed measured ones by 0.5 eV on average, and was about as often too wide as too narrow.", "r²SCAN+U can choose the wrong magnetic order, or give one to a crystal that really has none."], "structure": {"cell": {"a": 6.496, "b": 6.805, "c": 6.109}, "sites": [["Mn", "2a", 0, 0, 0], ["Sc", "4l", 0, 0.5, 0.2407], ["Te", "2d", 0, 0, 0.5], ["O", "4g", 0.2872, 0, 0], ["O", "4h", 0.2918, 0, 0.5], ["O", "8n", 0, 0.1818, 0.2528]], "relaxed_in": "r²SCAN+U (U = 1.7 eV on Mn)", "before_relaxation": {"source": "a calculated one from the Alexandria database", "space_group": "Cmmm", "cell": {"a": 6.563, "b": 6.897, "c": 6.196}, "sites": [["Mn", "2a", 0, 0, 0], ["Sc", "4l", 0, 0.5, 0.2406], ["Te", "2d", 0, 0, 0.5], ["O", "4g", 0.29, 0, 0], ["O", "4h", 0.2932, 0, 0.5], ["O", "8n", 0, 0.1822, 0.2537]]}}, "values": {"formation_energy_eV_per_atom": -2.489, "energy_above_hull_meV_per_atom": 66, "band_gap_eV": 1.13, "gap_is_direct": false, "least_direct_gap_eV": 1.46, "density_g_per_cm3": 4.92, "volume_Å3_per_atom": 11.25, "magnetic_order": "antiferromagnetic", "kind_of_order_is_decided_in_this_method": true, "net_moment_μB_per_formula_unit": 0.0, "formation_energy_with_spin_orbit_eV_per_atom": -2.483, "band_gap_with_spin_orbit_eV": 1.13, "dimensions_of_bonding": 3, "is_polar": false, "nearest_neighbours_Å": {"Mn–O": 1.87, "Te–O": 1.9, "Sc–O": 2.02}, "neighbours": {"Mn": "6 O (2 at 1.87 and 4 at 1.98 Å) [MnO₆ octahedron, angles 77 to 103°]", "Sc": "6 O (2 at 2.02, 2 at 2.08 and 2 at 2.17 Å) [ScO₆ octahedron, angles 81 to 96°]", "Te": "6 O (2 at 1.90 and 4 at 1.95 Å) [TeO₆ octahedron, angles 79 to 101°]", "O1": "1 Mn at 1.87 Å and 2 Sc at 2.02 Å", "O2": "1 Te at 1.90 Å and 2 Sc at 2.08 Å", "O3": "1 Te at 1.95 Å, 1 Mn at 1.98 Å and 1 Sc at 2.17 Å"}, "shortest_distances_of_other_pairs_Å": {"Sc–Sc": 2.94, "Mn–Sc": 3.57}, "lowest_mixture_of_other_formulas": [{"formula": "Sc2TeO6", "space_group": "P321", "share_of_atoms": 0.75, "formation_energy_eV_per_atom": -2.795, "structure_is_from": "the Materials Project"}, {"formula": "MnO2", "space_group": "P4_2/mnm", "share_of_atoms": 0.25, "formation_energy_eV_per_atom": -1.836, "structure_is_from": "the Materials Project"}], "energy_above_that_mixture_meV_per_atom": 66}, "notes_on_the_results": {"notes": ["Through its 6 O, Mn shares edges with 2 Te, and corners with 8 Sc. Through its 6 O, Sc shares edges with 2 Sc, and corners with 4 Mn and 4 Te. Through its 6 O, Te shares edges with 2 Mn, and corners with 8 Sc.", "The formation energy is relative to Mn's fitted energy, hcp Sc (ferromagnetic in r²SCAN, unlike the real metal; the moments lower that metal by about 40 meV per Sc atom), trigonal Te and O₂'s fitted energy.", "Occupations of the d shells' natural orbitals, out of 1 for each spin, with U = 1.7 eV on Mn: Mn, majority 0.99 × 3, 0.49 × 2 and minority 0.33, 0.29, 0.15, 0.14, 0.05."]}, "run_times": {"relaxation_and_ground_state": ["The learned potential PET-OMat, first guess at the structure, which DFT may not use (12 atoms): 13 s on 4 vCPUs (Intel Xeon).", "r²SCAN+U single point, 13 runs: from 6 s (12 atoms, 54 k-points, light settings) to 27 s (24 atoms, 36 k-points, spin-polarised, light settings) on 4 vCPUs (AMD EPYC), summing to 3.5 min.", "r²SCAN+U single point (24 atoms, 144 k-points, spin-polarised): 25 s on 16 vCPUs (AMD EPYC).", "r²SCAN+U relaxation (12 atoms, 72 k-points, spin-polarised, 6 steps): 12 s on 16 vCPUs (AMD EPYC).", "r²SCAN+U single point with band energies, 3 runs (24 atoms, spin-polarised): from 11 s (30 k-points, bands at 15 k-points) to 30 s (144 k-points, bands at 103 k-points) on 16 vCPUs (AMD EPYC), summing to 67 s.", "r²SCAN+U+SOC single point with band energies (24 atoms, 30 k-points, bands at 15 k-points): 2.0 min on 16 vCPUs (AMD EPYC).", "Together these used 75 vCPU-minutes."]}}